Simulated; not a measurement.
{"formula": "CuInHfSe3", "space_group": "P2_1/m", "property": "electric field gradients and quadrupole couplings", "method": {"name": "r²SCAN", "program": "dft", "known_error": "In our tests on 74 crystals, 83 quadrupole couplings of various elements lay typically 10% from the measured ones, and within 25% four times in five, though small ones can be far off."}, "notes": ["The gradients are for atoms at rest. Vzz is the tensor's principal value of largest size. A coupling is the size of eQVzz/h, for the isotope's tabulated quadrupole moment Q (Stone, IAEA, INDC(NDS)-0833, 2021). A site's number counts its element's sites in the structure's order.", "Spin–orbit coupling is left out, which can move the gradients at and beside In and Hf. In our tests it moved some heavy elements' by next to nothing, and Bi's in Bi₂Se₃ by over half.", "The remaining notes are on the crystal's structure and ground state.", "r²SCAN puts Cu's and Ag's filled d levels too high, so such a compound's gap is typically 0.6 to 1.1 eV too narrow, and can close."], "structure": {"cell": {"a": 8.098, "b": 3.833, "c": 10.171, "beta": 112.44}, "sites": [["Cu", "2e", 0.0773, 0.25, 0.1001], ["In", "2e", 0.275, 0.25, 0.8062], ["Hf", "2e", 0.6954, 0.25, 0.6666], ["Se", "2e", 0.0784, 0.25, 0.3389], ["Se", "2e", 0.5577, 0.25, 0.3738], ["Se", "2e", 0.7537, 0.25, 0.9375]], "relaxed_in": "r²SCAN", "starting_structure": "a calculated one from the Open Quantum Materials Database"}, "values": {"sites": {"Cu": {"Vzz_1e21_V_per_m2": 1.67, "asymmetry": 0.09, "Vzz_axis": "at 27° to its shortest bond (to Se)", "isotope": "63Cu", "quadrupole_coupling_size_MHz": 8.89, "highest_NQR_line_MHz": 4.45}, "In": {"Vzz_1e21_V_per_m2": 2.1, "asymmetry": 0.44, "isotope": "115In", "quadrupole_coupling_size_MHz": 39.2, "highest_NQR_line_MHz": 6.44}, "Hf": {"Vzz_1e21_V_per_m2": -6.2, "asymmetry": 0.4, "isotope": "177Hf", "quadrupole_coupling_size_MHz": 505, "highest_NQR_line_MHz": 106}, "Se1": {"Vzz_1e21_V_per_m2": 6.91, "asymmetry": 0.08}, "Se2": {"Vzz_1e21_V_per_m2": -2.93, "asymmetry": 0.19}, "Se3": {"Vzz_1e21_V_per_m2": 7.79, "asymmetry": 0.78}}}, "ground_state": {"method": "r²SCAN", "program": "dft", "energy_above_hull_meV_per_atom": 80, "magnetic_order": "none"}, "notes_on_the_results": {"notes": ["By Löwdin's projections, Cu's d orbitals hold 9.77 electrons, and dxy + dx²−y² − (dxz + dyz)/2 − dz² is +0.04, with z along the axis of Vzz. These counts move charge from anions to cations, so they compare only between sites with like neighbours, and to about 0.03 electron. A positive imbalance makes Vzz more positive, but uneven p orbitals, which aren't counted, often outweigh it."]}, "run_times": {"this_property": ["r²SCAN single point with electric field gradients (12 atoms, 140 k-points): 41 s on 4 vCPUs (AMD EPYC).", "r²SCAN single point (12 atoms, 140 k-points): 41 s on 4 vCPUs (AMD EPYC).", "Together these used 5.5 vCPU-minutes."]}}